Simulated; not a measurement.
{"formula": "Pd8GeTe2", "space_group": "C2/m", "property": "optical response and colour of a metal", "method": {"name": "r²SCAN", "program": "dft", "known_error": "In our tests on 21 metals, its reflectance near 633 nm missed the measured one by 4 percentage points in the median, but by 19 to 28 in copper, TiN and AuAl₂, and in an earlier test by 38 in VN."}, "notes": ["The spectrum is that of independent particles, without local fields or spin–orbit coupling. The free electrons' damping isn't calculated, but taken as 0.1 eV. The transitions between bands are smeared by 0.1 eV, and their lifetimes, which would smooth peaks and dips, are left out.", "A reflectance is a flat surface's at normal incidence, and the colour is that of its mirror reflection in daylight. They and ε are means over polarisations. The film is free-standing and has that mean ε, and the sunlight is AM1.5G. The sphere is far smaller than the wavelength, and a value for a range is a mean over photon energy.", "The lowest plasmon is taken as the first energy at which ε₁ rises through zero with an ε₂ under 2, or under 5 if that zero is sharp. The strongest peak of energy loss can lie far higher. Over 8 eV ε₁ often grazes zero, so the plasmon can be many eV wide, and another zero could have counted. Its energy hasn't been tested against measurement."], "caution": "The crystal's structure or ground state is in some doubt; see the notes after the results.", "structure": {"cell": {"a": 14.35, "b": 4.254, "c": 6.597, "beta": 114.03}, "sites": [["Pd", "4i", 0.0825, 0, 0.4244], ["Pd", "4i", 0.1683, 0, 0.9436], ["Pd", "4i", 0.3131, 0, 0.7206], ["Pd", "4i", 0.4697, 0, 0.1744], ["Ge", "2a", 0, 0, 0], ["Te", "4i", 0.3275, 0, 0.3318]], "relaxed_in": "r²SCAN", "starting_structure": "a calculated one from the Alexandria database"}, "values": {"unscreened_plasma_energy_of_free_electrons_eV": 3.55, "least_unscreened_plasma_energy_over_polarisations_eV": 2.75, "polarisation_of_plasmon_and_onset": "in the direction in which the crystal conducts best", "lowest_plasmon_eV": 12.98, "interband_onset_eV": null, "reflectance_percent": {"450 nm": 45, "550 nm": 53, "633 nm": 56, "650 nm": 57}, "permittivity_at_633_nm": {"ε1": -3.3, "ε2": 19}, "interband_ε2": {"0.5 eV": 80, "0.75 eV": 43, "1 eV": 31, "1.25 eV": 24, "1.5 eV": 22, "2 eV": 18, "3 eV": 10, "5 eV": 6.6}, "plasmonic_quality_−ε1/ε2_at_633_nm": 0.17, "colour_CIELAB": {"L*": 78, "a*": -1, "b*": 8, "C*": 8}, "sunlight_absorbed_by_an_opaque_piece_percent": 43, "daylight_through_a_10_nm_film_percent": 28, "width_of_hyperbolic_range_eV": 0.0, "absorption_of_a_small_sphere_in_water_um2_per_um3": {"400 to 700 nm": 19, "700 to 1350 nm": 5.6}, "mean_interband_ε2_from_800_to_2500_nm": 36}, "ground_state": {"method": "r²SCAN", "program": "dft", "energy_above_hull_meV_per_atom": 26, "magnetic_order": "none"}, "notes_on_the_results": {"notes": ["The free electrons' plasma energy is 3.55 eV (4.0 at 4° from c, 3.8 along b and 2.8 nearly perpendicular to the bc plane). The plasmon is given for light polarised in the direction in which the crystal conducts best. That polarisation's ε₁ first rises through zero at 3.06 eV, but with an ε₂ of 9.4 that is too damped to count as a plasmon. The lowest zero that is sharp, or has little loss, is the plasmon at 12.98 eV.", "For light polarised in the direction in which the crystal conducts best, the ε₂ of the transitions between bands is already over 1 at 0.3 eV, the lowest energy that is looked at, so no onset is given. A clear window, in which it stays under 1 just above the plasmon, is looked for only where the plasmon lies under 5 eV.", "At 633 nm, depending on the polarisation, the reflectance runs from 54 to 60%, a contrast of 6 points.", "The absorption of a small sphere of it in water has no strong, clear peak between 0.5 and 5 eV, but rises to 66 μm² per μm³ by 5 eV. The sphere's plasmon needs ε₁ near −3.5 and a small ε₂.", "From 3.81 eV to 5.89 eV, ε₁ is negative for one polarisation and positive for another, and that is the widest of several such stretches. But to count as hyperbolic it has to be larger in size than ε₂ in both, and no such range is 0.05 eV wide. Within that stretch it comes nearest at 5.47 eV, where ε is −0.74 + 5.7i nearly perpendicular to the ab plane and 0.66 + 5.1i along b.", "The remaining notes are on the crystal's structure and ground state.", "Another structure of this formula, one from the Materials Project in space group R3c, lies 19 meV per atom below the crystal."]}, "run_times": {"this_property": ["r²SCAN single point with independent-particle optics (11 atoms, 360 k-points, 180-point k-mesh for the optics, 192 bands, k·p interpolation between the k-points): 73 s on 16 vCPUs (AMD EPYC)."]}}